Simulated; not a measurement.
{"reaction": "Ge(NH2)2(NMe2)2 → Ge(NH2)2(NMe2) + NMe2", "what": "Loss of NMe2 from diaminobis(dimethylamino)germane as a radical, in the gas", "ligands": {"NH2": "amido", "NMe2": "dimethylamido"}, "about": "Each species is calculated as one uncharged molecule in vacuum, in its lowest form found, whatever its form in a real solid, liquid or vapour. Molecules are chosen to fill series, and some have never been made.", "series": ["Loss of NMe2 from M(NH2)2(NMe2)2 as a radical, in the gas", "Loss of X from Ge(NH2)2X2 as a radical, in the gas", "Loss of NMe2 from Ge(NMe2)2Z2 as a radical, in the gas", "Loss of NMe2 from Ge(NMe2)ₙ(NH2)₄₋ₙ as a radical, in the gas"], "method": {"program": "The DFT code, in Gaussian basis sets, with all electrons and scalar relativity (X2C).", "structures": "Shapes, conformers and spins were searched with the learned potential OrbMol-v2. The lowest few of each spin were then relaxed in PBE0-D3(BJ), which also gave the harmonic vibrations. That used x2c-TZVPPall on C and H, and the energies' basis on other atoms.", "energies": "Single points on those structures, each with a search for lower electronic states, in x2c-TZVPPall (quadruple zeta from K on) with added diffuse functions, and with no counterpoise correction. Open shells are unrestricted, and so is a singlet where that lowers it. Each species has the spin that is lowest in ωB97M-V, which is the main method. ωB97M(2) is a double hybrid.", "CCSD(T)": "On restricted Hartree–Fock orbitals, in x2c-TZVPPall, plus MP2's change on going to x2c-QZVPPall with added diffuse functions. Hf to Hg instead have cc-pwCVTZ-PP and cc-pwCVQZ-PP, with core potentials. The valence is correlated, with any shells just under it, and the rest is frozen. It isn't extrapolated to a complete basis.", "thermal_terms": "An ideal gas at 1 bar, of rigid rotors with PBE0-D3(BJ)'s unscaled harmonic vibrations. The entropy of modes under about 100 cm⁻¹ is damped by Grimme's formula. Only one conformer counts, so entropies and free energies of floppy molecules are rough. All the methods share these terms, and the spin–orbit shift.", "charges_and_bond_orders": "Intrinsic charges and spin populations come from the DFT code's own form of intrinsic atomic orbitals, and bond orders are Wiberg–Mayer indices in similar orbitals.", "spin_orbit_coupling": "Only degenerate radicals' first-order lowering is counted, from their PBE0 orbitals, or for a free atom from the DFT code's built-in PBE atom."}, "check_against_measurements": "This reaction counts as unchecked, as the check had too few cases like it. On 36 measured main-group bond enthalpies (nearly all to H, halogens or alkyls, and none of them to Ga or In), ωB97M-V is off by a mean of 10 kJ/mol (3.1%), and passes the marks that were set beforehand.", "check_of_the_search": "Of 139 random reactions that were searched again, with 2.5 times the effort and other random starts, 0 of 263 species and 2 of 32 saddles came out over 4 kJ/mol lower. The largest fall in a barrier was 41 kJ/mol (13%). The reaction enthalpies moved by a mean of 0.1 kJ/mol (0.04%). That leaves out 1 whose repeat hadn't ended.", "products_less_reactants": {"enthalpy_at_298_K_kJ_per_mol": {"ωB97M-V": 306.4, "PBE0-D3(BJ)": 288.1, "r²SCAN-D4": 266.8, "ωB97M(2)": 318.0, "CCSD(T)": 320.1}, "agreement": "The 5 values agree on its sign. They span 53 kJ/mol, or 17% of ωB97M-V's.", "its_parts_kJ_per_mol": {"ωB97M-V electronic energy": 320.3, "spin–orbit shift": 0.0, "PBE0-D3(BJ) zero-point energy": -16.8, "heating to 298 K": 2.8}, "PBE0-D3(BJ)_entropy_at_298_K_J_per_mol_K": 206, "ωB97M-V_Gibbs_energy_at_1_bar_kJ_per_mol": {"298 K": 245, "500 K": 202, "700 K": 161}, "D3(BJ)_dispersion's_part_of_PBE0's_value_kJ_per_mol": 17.1}, "the_broken_bond_in_PBE0-D3(BJ)": {"ligand": "NMe2", "distances_Å": {"Ge–N": 1.826}, "bond_order": 0.82, "relaxed_force_constant_N_per_m": 323, "ligand's_intrinsic_charge_e": -0.33, "ligand's_Bader_charge_e": -0.55, "electronic_energy_to_part_the_unrelaxed_fragments_kJ_per_mol": 326, "their_relaxation_afterwards_kJ_per_mol": {"the rest": -23, "the ligand": -1}}, "ceilings_on_the_rate": {"method": "A rough ceiling, as no path was searched: the equilibrium constant, times the rate at which the two products would rejoin if every collision of hard spheres 5 Å across did so, and at most kT/h. A barrier to rejoining, a change of spin or the need to line up makes the real rate lower, perhaps by powers of ten. It's the forward rate alone, in the high-pressure limit, so a small molecule at a reactor's pressure can be far slower, and a surface far faster. The rates aren't checked against measurements, and an error of 10 kJ/mol changes one 8-fold at 300 °C. The methods share their entropies, whose error can be tenfold too, and isn't in the spread.", "200 °C": {"log10_of_the_rate_per_s": {"ωB97M-V": -13.1, "PBE0-D3(BJ)": -11.1, "r²SCAN-D4": -8.8, "ωB97M(2)": -14.4, "CCSD(T)": -14.7}, "spread_across_methods_in_powers_of_ten": 5.9, "in_ωB97M-V": {"set_by": "the products' parting", "ΔH_kJ_per_mol": 305, "log10_of_the_prefactor_of_exp(−ΔH/RT)_per_s": 20.6}}, "300 °C": {"log10_of_the_rate_per_s": {"ωB97M-V": -7.3, "PBE0-D3(BJ)": -5.6, "r²SCAN-D4": -3.7, "ωB97M(2)": -8.3, "CCSD(T)": -8.5}, "spread_across_methods_in_powers_of_ten": 4.9, "in_ωB97M-V": {"set_by": "the products' parting", "ΔH_kJ_per_mol": 304, "log10_of_the_prefactor_of_exp(−ΔH/RT)_per_s": 20.5}}, "400 °C": {"log10_of_the_rate_per_s": {"ωB97M-V": -3.2, "PBE0-D3(BJ)": -1.7, "r²SCAN-D4": -0.1, "ωB97M(2)": -4.1, "CCSD(T)": -4.2}, "spread_across_methods_in_powers_of_ten": 4.1, "in_ωB97M-V": {"set_by": "the products' parting", "ΔH_kJ_per_mol": 303, "log10_of_the_prefactor_of_exp(−ΔH/RT)_per_s": 20.4}}}, "species": [{"species": "Ge(NH2)2(NMe2)2", "name": "diaminobis(dimethylamino)germane", "formula": "C4H16GeN4", "spin": "singlet", "starts_relaxed": {"by the learned potential": 32, "by DFT, until clearly higher": 3}, "in_PBE0-D3(BJ)": {"bonds_to_the_centre": [{"ligand": "NH2", "count": 2, "distances_Å": {"Ge–N": 1.831}, "bond_order": 0.86, "relaxed_force_constant_N_per_m": 316, "ligand's_intrinsic_charge_e": -0.34}, {"ligand": "NMe2", "count": 2, "distances_Å": {"Ge–N": 1.826}, "bond_order": 0.82, "relaxed_force_constant_N_per_m": 323, "ligand's_intrinsic_charge_e": -0.33}], "angles_degrees": {"N–Ge–N": [103, 104, 105, 121]}, "centre's_charge_e": {"intrinsic": 1.34, "Bader": 2.2}, "dipole_moment_D": 0.15, "highest_filled_level_eV": -5.99, "orbital_gap_eV": 5.63, "zero_point_energy_kJ_per_mol": 570.0, "entropy_at_298_K_J_per_mol_K": 480, "strongest_harmonic_infrared_bands_[cm⁻¹,km/mol]": [[565, 134], [582, 183], [999, 194], [2958, 432], [3024, 225]], "atoms_Å": "Ge 0.000 0.000 0.000; N 1.087 -0.577 -1.356; H 2.002 -0.861 -1.037; H 1.198 0.085 -2.111; N 0.137 -1.349 1.231; H -0.018 -2.264 0.834; H -0.463 -1.239 2.037; C -2.656 0.925 -0.010; N -1.594 0.368 -0.811; C -2.080 -0.520 -1.839; H -3.283 0.151 0.461; H -3.317 1.544 -0.629; H -2.248 1.556 0.782; H -1.249 -0.965 -2.385; H -2.698 -1.338 -1.433; H -2.703 0.030 -2.554; C 1.467 1.490 1.897; N 0.393 1.519 0.934; C 0.291 2.787 0.254; H 2.442 1.744 1.451; H 1.279 2.216 2.697; H 1.551 0.502 2.349; H -0.500 2.756 -0.496; H 0.052 3.584 0.968; H 1.228 3.074 -0.251"}}, {"species": "Ge(NH2)2(NMe2)", "name": "diamido(dimethylamido)germanium", "formula": "C2H10GeN3", "spin": "doublet", "⟨S²⟩_in_ωB97M-V": 0.756, "starts_relaxed": {"by the learned potential": 32, "by DFT, until clearly higher": 2}, "in_PBE0-D3(BJ)": {"bonds_to_the_centre": [{"ligand": "NH2", "count": 2, "distances_Å": {"Ge–N": 1.855}, "bond_order": 0.93, "relaxed_force_constant_N_per_m": 272, "ligand's_intrinsic_charge_e": -0.32}, {"ligand": "NMe2", "count": 1, "distances_Å": {"Ge–N": 1.852}, "bond_order": 0.93, "relaxed_force_constant_N_per_m": 275, "ligand's_intrinsic_charge_e": -0.25}], "angles_degrees": {"N–Ge–N": [104, 105]}, "centre's_charge_e": {"intrinsic": 0.87, "Bader": 1.48}, "centre's_intrinsic_spin_population": 0.52, "dipole_moment_D": 1.09, "highest_filled_level_eV": -5.11, "orbital_gap_eV": 2.81, "zero_point_energy_kJ_per_mol": 350.5, "entropy_at_298_K_J_per_mol_K": 407, "strongest_harmonic_infrared_bands_[cm⁻¹,km/mol]": [[564, 98], [574, 161], [992, 80], [2974, 234], [3031, 78]], "atoms_Å": "Ge 0.000 0.000 0.000; N 0.481 -0.513 1.716; H 1.091 0.137 2.192; H -0.318 -0.697 2.310; N 0.834 -1.234 -1.102; H 1.169 -0.860 -1.978; H 1.607 -1.678 -0.622; C -2.358 -0.936 -1.315; N -1.805 -0.404 -0.096; C -2.730 0.428 0.630; H -3.234 -1.554 -1.083; H -2.689 -0.154 -2.014; H -1.620 -1.565 -1.814; H -2.255 0.849 1.519; H -3.118 1.264 0.028; H -3.591 -0.165 0.959"}}, {"species": "NMe2", "name": "dimethylaminyl radical", "formula": "C2H6N", "smiles": "C[N]C", "spin": "doublet", "⟨S²⟩_in_ωB97M-V": 0.754}], "run_times": ["search over shapes, conformers and spins, with the learned potential OrbMol-v2, 3 runs (9 to 25 atoms): 11 to 278 s each on 4 vCPUs (AMD EPYC).", "PBE0-D3(BJ) relaxations and vibrations, in the DFT code, 2 runs (16 to 25 atoms): 225 to 477 s each on 8 vCPUs (AMD EPYC).", "single points in four functionals, with PBE0's charges and bond orders, in the DFT code, 2 runs (16 to 25 atoms): 64 to 188 s each on 8 vCPUs (AMD EPYC).", "PBE0-D3(BJ) relaxations and vibrations, in the DFT code (9 atoms): 16 s on 4 vCPUs (AMD EPYC).", "single points in four functionals, with PBE0's charges and bond orders, in the DFT code (9 atoms): 31 s on 4 vCPUs (AMD EPYC).", "CCSD(T) in a triple-zeta basis, and MP2 in a quadruple-zeta one, in the DFT code (25 atoms): 28 s on one H200.", "CCSD(T) in a triple-zeta basis, and MP2 in a quadruple-zeta one, in the DFT code (16 atoms): 849 s on 16 vCPUs (AMD EPYC).", "CCSD(T) in a triple-zeta basis, and MP2 in a quadruple-zeta one, in the DFT code (9 atoms): 28 s on 8 vCPUs (AMD EPYC).", "PBE0-D3(BJ) single points of the two unrelaxed fragments, in the DFT code (16 atoms): 11 s on 8 vCPUs (AMD EPYC)."]}